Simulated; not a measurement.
{"formula": "NaI", "space_group": "Fm-3m", "property": "the optical frequencies, with the atoms that move in each", "method": {"name": "lattice dynamics at Γ, starting from the crystal as relaxed in SCAN", "program": "VASP 6.6.1", "run_in": "SCAN", "as_run": ["VASP calculated the vibrations at Γ from displacements in SCAN, for the relaxed crystal."], "in_general": "The harmonic frequencies at the zone centre of the primitive cell are calculated in the ground state's own method and magnetic order, for a metal or an insulator. They leave out the longitudinal shift, anharmonicity and the rest of the zone, so they can't show that a crystal is stable. Against 15 or more crystals' measurements, r²SCAN's and HSE06's highest frequency was typically 2 or 3% off, more if soft. Our DFT code gives the force constants, or VASP the forces on displaced atoms, from which our own scripts take them. The scripts impose the crystal's symmetry and the acoustic sum rule, and find the modes."}, "notes": ["VASP calculated the vibrations at Γ from displacements in SCAN, for the relaxed crystal."], "values": {"lowest_optical_vibration_at_Γ_in_cm⁻¹": 119, "highest_vibration_at_Γ_without_the_longitudinal_shift_in_cm⁻¹": 119}, "structure": {"cell": {"a": 6.434}, "sites": [["Na", "4a", 0, 0, 0], ["I", "4b", 0.5, 0.5, 0.5]], "relaxed_in": "SCAN", "starting_structure": "a measured one from the Crystallography Open Database"}, "notes_on_the_results": {"notes": ["Optical vibrations at Γ in cm⁻¹: 119 (×3). Its kinetic energy is 85% Na and 15% I. In a polar crystal these are the transverse frequencies.", "Each element's frequency in cm⁻¹, if one of its atoms moved in every primitive cell, all in step, with the other atoms held, as a root mean square over sites and directions: Na 110 and I 47. The root mean square of all the frequencies at Γ, with the three acoustic ones as zero, is 84 cm⁻¹."]}, "run_times": {"this_calculation": ["VASP, SCAN forces in one displaced cell for Γ phonons, 4 runs (2 atoms, 5×5×5 k-mesh): 25 to 31 s each on 16 vCPUs (AMD EPYC), summing to 1.9 min."]}}